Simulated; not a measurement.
{"formula": "HfRh5P", "space_group": "P4/mmm", "property": "Bader charges", "method": {"name": "r²SCAN, with Bader's analysis of the density", "program": "our DFT code", "known_error": "In our tests on over 100 crystals, our DFT code's and VASP's mean charges of an element differed by 0.01 e in the median, and by about 0.3 e at most, in perchlorates, where our DFT code's match a calculation with all the electrons."}, "notes": ["Sites are numbered by element in the order of the structure's list, and are given only where an element's atoms differ by 0.05 e or more.", "A Bader charge is not an oxidation state: in a salt it's usually smaller, and in an alloy it also counts how the atoms share the space.", "Our own script averages the atoms' charges, and gives any maximum of the density on a bond between two like atoms of a non-metal or metalloid to those atoms.", "Electrons between the atoms, as in an electride, count as an atom's unless the density has a maximum there.", "The values leave out spin–orbit coupling."], "structure": {"cell": {"a": 3.902, "c": 6.714}, "sites": [["Hf", "1a", 0, 0, 0], ["Rh", "1c", 0.5, 0.5, 0], ["Rh", "4i", 0, 0.5, 0.2972], ["P", "1d", 0.5, 0.5, 0.5]], "relaxed_in": "r²SCAN", "starting_structure": "a calculated one from the Alexandria database"}, "values": {"mean_charges_e": {"Hf": 1.81, "Rh": -0.36, "P": -0.03}, "charges_of_unlike_sites_e": {"Rh1": -0.58, "Rh2": -0.3}, "mean_basin_volumes_Å3": {"Hf": 11.7, "Rh": 15.8, "P": 11.6}}, "ground_state": {"method": "r²SCAN", "program": "our DFT code", "energy_above_hull_meV_per_atom": 13, "magnetic_order": "none"}, "run_times": {"this_property": ["Our DFT code, r²SCAN single point with Bader charges (7 atoms, 810 k-points): 25 s on 4 vCPUs (AMD EPYC)."]}}